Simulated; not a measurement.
{"formula": "Sc3RhB7", "space_group": "Cmcm", "property": "plasma frequency and Fermi velocity", "method": {"name": "r²SCAN", "program": "The DFT code and BoltzTraP2 26.3.1", "known_error": "In our tests on 28 metals, its plasma frequencies missed the measured ones by 13% in the median and were mostly too high, most of all in the magnets Fe and FeSn, at 1.7 and 2.6 times the measured."}, "notes": ["BoltzTraP2 interpolated the bands from 1150 irreducible k-points. The sums over the Fermi surface are at 300 K, without spin–orbit coupling. The plasma frequency is Drude's, unscreened. All electrons are taken to have one mean free path λ, which isn't calculated. Correlations that make electrons heavier are left out."], "structure": {"cell": {"a": 3.322, "b": 14.902, "c": 9.022}, "sites": [["Sc", "4c", 0, 0.2499, 0.25], ["Sc", "8f", 0, 0.1078, 0.5568], ["Rh", "4c", 0, 0.0512, 0.25], ["B", "4c", 0, 0.4442, 0.25], ["B", "8f", 0, 0.272, 0.533], ["B", "8f", 0, 0.3662, 0.6505], ["B", "8f", 0, 0.4835, 0.5938]], "relaxed_in": "r²SCAN", "starting_structure": "a calculated one from the Alexandria database"}, "values": {"plasma_frequency_eV": 2.48, "rms_fermi_velocity_1e5_m_per_s": 3.0, "resistivity_times_mean_free_path_1e-16_ohm_m2": 25.6, "lowest_plasma_frequency_eV": 2.12, "highest_plasma_frequency_eV": 3.05, "resistivity_times_mean_free_path_along_best_axis_1e-16_ohm_m2": 18.5, "resistivity_times_mean_free_path_along_worst_axis_1e-16_ohm_m2": 32.0}, "ground_state": {"method": "r²SCAN", "program": "dft", "energy_above_hull_meV_per_atom": 54, "magnetic_order": "none"}, "notes_on_the_results": {"notes": ["The plasma frequency is 3.05 eV along a, 2.17 along b and 2.12 along c, with a root mean square of 2.48. On their own k-mesh, these sums have 0.27 states per eV and atom at the Fermi level.", "The resistivity times λ is 18.5 × 10⁻¹⁶ Ω m² along a, 31.3 along c and 32.0 along b, with a harmonic mean of 25.6."]}, "run_times": {"this_property": ["r²SCAN single point with band energies, 7 runs (22 atoms, 240 k-points): from 12 s (bands at 88 k-points) to 44 s (bands at 1,150 k-points) on 16 vCPUs (AMD EPYC), summing to 2.8 min.", "BoltzTraP2, band interpolation and Boltzmann transport, 4 runs (22 atoms, 6 bands): from 3 s (88 irreducible k-points) to 9 s (1,150 irreducible k-points) on 4 vCPUs (AMD EPYC), summing to 19 s.", "Together these used 46 vCPU-minutes."]}}